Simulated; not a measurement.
{"material": "rock-salt MgO with 1 Ba for Mg in 16 formula units, stress-free", "wanted": "its energy against competing phases", "series": ["rock-salt MgO with 1 M for Mg in 16 formula units, stress-free: M changes", "rock-salt MgO with n times 1 Ba for Mg, with its cations in a quasi-random order, stress-free: the share changes", "rock-salt MO with 1 Ba for M in 16 formula units, stress-free: M changes"], "method": "Plane-wave PAW DFT in VASP 6.6.1 (a patched build, r10), at 0 K and without spin, in a neutral periodic cell, Mg₁₅BaO₁₆. It has a cutoff of 600 eV, mostly the GW potentials, a correction for Pulay stress, and 16 k-points, moved a quarter of a step off Γ. The learned potential PET-MAD searched for distortions from 34 shaken starts, and PBEsol relaxed its lowest minimum. Each functional relaxed the atoms and the lattice itself, and went on downhill wherever a vibration at Γ was unstable, alone or with a strain, whose stiffness was taken from the learned potential. So only distortions with this cell's period were tried. Each other phase has its own search and relaxations, in a cell and on a k-mesh of its own. HSE06's energies are for the r²SCAN+rVV10 structures, as PBEsol's on a fine k-mesh plus the hybrid's change from it on a coarse one.", "definitions": "A formula unit is that of the undoped host, MgO, with its share of any added or missing atoms. Energies have no zero-point or thermal part, and no surfaces. A cell's framework is the bonds of the cations on Mg's sites, up to 1.3 times each one's mean length. The cell counts as its phase while it keeps most of the ideal framework's bonds, gains few others, and keeps roughly its shape, so it may be tilted, distorted, or rebuilt around a dopant. Coordinations are Hoppe's effective ones. Other compounds of these elements, which weren't tried, may lie lower.", "known_errors": ["Against measurements, where the first method is judged by marks that were set beforehand.", "Whether (Be,Mg)O films grow as rock salt or as wurtzite, in r²SCAN+rVV10, PBEsol, the LDA and HSE06: it's right in 2, 2, 2 and 2 of 2 (mark 100%). That passes.", "No energy of splitting has a check against measurements.", "In four cases, finer k-meshes moved these energies by up to 1.5 meV per formula unit (6% of that difference), and HSE06's by up to 4 meV (1% of that one).", "A doped cell is one arrangement, and not an average over them. So the arrangement, and the cell's shape, can decide the sign of a change, and of a trend with the share.", "The learned potential slightly favours polar forms. Of the first 135 cells that were searched again from another seed, two ended lower, by 1 and 4 meV per formula unit. "], "a_formula_unit_could_split_into": {"rock-salt MgO": 0.937, "rock-salt BaO": 0.063}, "its energy over the compounds into which it could split, in meV per formula unit": {"r²SCAN+rVV10": 314.7, "PBEsol": 265.6, "LDA": 285.3, "HSE06": 298.8, "methods_agree_on_the_sign": "yes"}, "each_phase_in_r²SCAN+rVV10": {"rock-salt": {"space_group": "Im-3m", "a_b_c_A": [4.315, 4.315, 4.315], "volume_per_formula_unit_A3": 20.08, "mean_bond_A_and_coordination": {"Mg": [2.13, 5.8], "Ba": [2.397, 6.0]}, "framework's_bonds": {"ideal": 96, "lost": 0, "new": 0}, "largest_shift_from_an_ideal_site_A": 0.24, "HSE06_gap_eV": 5.63}, "rock-salt MgO": {"space_group": "Fm-3m", "a_b_c_A": [4.187, 4.187, 4.187], "volume_per_formula_unit_A3": 18.35, "mean_bond_A_and_coordination": {"Mg": [2.093, 6.0]}, "framework's_bonds": {"ideal": 48, "lost": 0, "new": 0}, "largest_shift_from_an_ideal_site_A": 0.0, "HSE06_gap_eV": 6.66}, "rock-salt BaO": {"space_group": "Fm-3m", "a_b_c_A": [5.521, 5.521, 5.521], "volume_per_formula_unit_A3": 42.08, "mean_bond_A_and_coordination": {"Ba": [2.761, 6.0]}, "framework's_bonds": {"ideal": 48, "lost": 0, "new": 0}, "largest_shift_from_an_ideal_site_A": 0.0, "HSE06_gap_eV": 3.31}}, "run_times": ["a search with the learned potential PET-MAD, 4 runs (16 to 32 atoms): 26 to 153 s each on 16 vCPUs (AMD EPYC, Intel Xeon).", "PBEsol relaxation in VASP, 3 runs (32 atoms): 75 to 108 s each on 32 vCPUs (AMD EPYC).", "PBEsol forces on displaced atoms in VASP (32 atoms): 429 s on 32 vCPUs (AMD EPYC).", "r²SCAN+rVV10 relaxation in VASP (32 atoms): 1,027 s on 32 vCPUs (AMD EPYC).", "PBEsol permittivity and Born charges by perturbation theory in VASP, 2 runs (32 atoms): 492 to 561 s each on 32 vCPUs (AMD EPYC, Intel Xeon).", "r²SCAN+rVV10 forces on displaced atoms in VASP, 2 runs (32 atoms): 235 to 607 s each on 32 vCPUs (AMD EPYC, Intel Xeon).", "r²SCAN+rVV10 relaxation under constant forces in VASP (32 atoms): 573 s on 32 vCPUs (AMD EPYC).", "r²SCAN+rVV10 levels on a fine mesh in VASP (32 atoms): 183 s on 32 vCPUs (AMD EPYC).", "PBEsol relaxation under constant forces in VASP (32 atoms): 107 s on 32 vCPUs (AMD EPYC).", "PBEsol levels on a fine mesh in VASP, 2 runs (32 atoms): 110 to 152 s each on 32 vCPUs (AMD EPYC).", "LDA relaxation in VASP (32 atoms): 129 s on 32 vCPUs (AMD EPYC).", "LDA forces on displaced atoms in VASP (32 atoms): 133 s on 32 vCPUs (AMD EPYC).", "LDA permittivity and Born charges by perturbation theory in VASP (32 atoms): 426 s on 32 vCPUs (AMD EPYC).", "LDA relaxation under constant forces in VASP (32 atoms): 121 s on 32 vCPUs (AMD EPYC).", "LDA levels on a fine mesh in VASP (32 atoms): 99 s on 32 vCPUs (AMD EPYC).", "HSE06 single point in VASP, 3 runs (16 to 32 atoms): 140 to 630 s each on 32 vCPUs (AMD EPYC).", "dielectric-dependent hybrid single point in VASP (32 atoms): 713 s on 32 vCPUs (AMD EPYC).", "PBEsol relaxation in VASP, 4 runs (16 atoms): 27 to 214 s each on 16 vCPUs (AMD EPYC, Intel Xeon).", "PBEsol forces on displaced atoms in VASP, 2 runs (16 atoms): 86 to 486 s each on 16 vCPUs (AMD EPYC).", "r²SCAN+rVV10 relaxation in VASP, 2 runs (16 atoms): 439 to 1,218 s each on 16 vCPUs (AMD EPYC).", "PBEsol permittivity and Born charges by perturbation theory in VASP, 2 runs (16 atoms): 111 to 1,070 s each on 16 vCPUs (AMD EPYC, Intel Xeon).", "r²SCAN+rVV10 forces on displaced atoms in VASP, 3 runs (16 atoms): 383 to 1,448 s each on 16 vCPUs (AMD EPYC).", "LDA relaxation in VASP, 2 runs (16 atoms): 36 to 287 s each on 16 vCPUs (AMD EPYC, Intel Xeon).", "LDA forces on displaced atoms in VASP, 2 runs (16 atoms): 42 to 439 s each on 16 vCPUs (AMD EPYC).", "PBEsol levels on a fine mesh in VASP, 2 runs (16 atoms): 38 to 188 s each on 16 vCPUs (AMD EPYC, Intel Xeon)."]}